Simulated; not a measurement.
{"formula": "ZrNb2Mn9", "space_group": "R-3m", "property": "plasma frequency and Fermi velocity", "method": {"name": "r²SCAN", "program": "The DFT code and BoltzTraP2 26.3.1", "known_error": "In our tests on 28 metals, its plasma frequencies missed the measured ones by 13% in the median and were mostly too high, most of all in the magnets Fe and FeSn, at 1.7 and 2.6 times the measured."}, "notes": ["BoltzTraP2 interpolated the bands from 467 irreducible k-points. The sums over the Fermi surface are at 300 K, without spin–orbit coupling, averaged over magnetic domains. The plasma frequency is Drude's, unscreened. All electrons are taken to have one mean free path λ, which isn't calculated. Correlations that make electrons heavier are left out.", "These are the figures of the magnetic order that is given, and can change much with that order.", "The remaining notes are on the crystal's structure and ground state.", "r²SCAN can give a metal moments that are too large, or that the real one lacks, and can choose the wrong order.", "r²SCAN's large moments on Mn made several metals' volumes over 5% too large in our tests."], "caution": "The crystal's structure or ground state is in some doubt; see the notes after the results.", "values": {"plasma_frequency_eV": 1.18, "rms_fermi_velocity_1e5_m_per_s": 1.16, "resistivity_times_mean_free_path_1e-16_ohm_m2": 45.0, "lowest_plasma_frequency_eV": 1.06, "highest_plasma_frequency_eV": 1.23, "resistivity_times_mean_free_path_along_best_axis_1e-16_ohm_m2": 41.8, "resistivity_times_mean_free_path_along_worst_axis_1e-16_ohm_m2": 53.1}, "structure": {"cell": {"a": 5.054, "c": 24.321}, "sites": [["Zr", "3a", 0, 0, 0], ["Nb", "6c", 0, 0, 0.1419], ["Mn", "3b", 0, 0, 0.5], ["Mn", "6c", 0, 0, 0.3368], ["Mn", "18h", 0.1619, 0.8381, 0.2472]], "relaxed_in": "r²SCAN", "starting_structure": "a calculated one from the Alexandria database"}, "ground_state": {"method": "r²SCAN", "program": "dft", "energy_above_hull_meV_per_atom": 60, "magnetic_order": "antiferromagnetic"}, "notes_on_the_results": {"notes": ["The plasma frequency is 1.23 eV in the ab plane and 1.06 along c, with a root mean square of 1.18. On their own k-mesh, these sums have 0.59 states per eV and atom at the Fermi level.", "The resistivity times λ is 41.8 × 10⁻¹⁶ Ω m² in the ab plane and 53.1 along c, with a harmonic mean of 45.0.", "The remaining notes are on the crystal's structure and ground state.", "In its magnetic order, a distortion strains the crystal by up to 1.1% and shifts atoms by up to 0.09 Å, which is averaged out in the structure that is given."]}, "run_times": {"this_property": ["r²SCAN single point with band energies, 8 runs (24 atoms, 270 k-points, spin-polarised): from 2.1 min (bands at 64 k-points) to 3.5 min (bands at 180 k-points) on 16 vCPUs (AMD EPYC), summing to 22 min.", "BoltzTraP2, band interpolation and Boltzmann transport, 3 runs (24 atoms): from 8 s (26 bands, 64 irreducible k-points) to 9 s (28 bands, 467 irreducible k-points) on 4 vCPUs (AMD EPYC), summing to 26 s.", "Together these used 5.9 vCPU-hours."]}}